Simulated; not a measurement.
{"formula": "Sc6RuRh", "space_group": "I4/mmm", "property": "magnetic ordering temperature, exchange couplings and magnons", "method": {"name": "r²SCAN linear response, with a classical Monte Carlo", "program": "The DFT code and UppASD 6.0.2"}, "notes": ["The spins are turned slightly, with all the electrons free to relax, and the energy is mapped on E = −Σ J e·e over pairs of unit vectors, so a positive J favours parallel spins.", "The model leaves out anisotropy, which can hold a collinear order against a small gain.", "The Curie–Weiss temperature is much rougher than an ordering temperature, and can have the wrong sign where couplings compete.", "A coupling's neighbours are the number of such pairs that an atom of its first site has, on average.", "An element's sites are numbered as they come in the structure.", "The remaining notes are on the crystal's structure and ground state.", "r²SCAN can give a metal moments that are too large, or that the real one lacks, and can choose the wrong order."], "caution": "Some of these results are doubtful; see the notes after them.", "values": {"curie_temperature_K": null, "mean_field_temperature_K": null, "curie_weiss_temperature_K": 428, "model_keeps_the_order": false, "magnon_bandwidth_meV": null, "mean_spins_with_what_they_induce_μB": {"Sc1": 1.6}, "chief_couplings": [{"pair": "Sc1–Sc1", "distance_Å": 3.25, "neighbours": 4, "J_meV": 50.5}, {"pair": "Sc1–Sc1", "distance_Å": 4.6, "neighbours": 4, "J_meV": -18.0}, {"pair": "Sc1–Sc1", "distance_Å": 6.5, "neighbours": 4, "J_meV": -10.9}, {"pair": "Sc1–Sc1", "distance_Å": 7.27, "neighbours": 8, "J_meV": 1.0}, {"pair": "Sc1–Sc1", "distance_Å": 7.84, "neighbours": 1, "J_meV": -5.0}, {"pair": "Sc1–Sc1", "distance_Å": 8.56, "neighbours": 8, "J_meV": 2.0}]}, "structure": {"cell": {"a": 4.596, "c": 15.839}, "sites": [["Sc", "4e", 0, 0, 0.2476], ["Sc", "8g", 0, 0.5, 0.0976], ["Ru", "2a", 0, 0, 0], ["Rh", "2b", 0, 0, 0.5]], "relaxed_in": "r²SCAN", "starting_structure": "a calculated one from the Alexandria database"}, "ground_state": {"method": "r²SCAN", "program": "dft", "energy_above_hull_meV_per_atom": 55, "magnetic_order": "ferromagnetic"}, "notes_on_the_results": {"notes": ["In this calculation it is a metal. The moments on Sc2 (0.28 μB) and Rh (0.13 μB) count as induced, and not as spins. Induced moments are by Hirshfeld's partitioning.", "All of one atom's couplings add up to: Sc1 +111 meV. The model fades them out between 12 and 24 Å, and each sum is of the faded ones, though the chief couplings are given whole.", "Cooled in UppASD, the model ends in a spiral or canted state, 2.5 meV per spin below this order. That gain is 4.4% of the cooled state's energy. In that state the Sc1–Sc1 pairs at 3.25 Å that are parallel in this order have a mean cosine of +0.50, and the Sc1–Sc1 pairs at 6.50 Å that are parallel in this order have a mean cosine of −0.50.", "In a classical Monte Carlo (UppASD) the cooled state orders at 111 K, against 447 K in mean field. Since that state isn't the collinear order that was calculated, neither of its temperatures is given as a value. Couplings from small turns may not hold so far from the calculated order, so they suggest only that turning some spins would lower it. In one direction its order has next to no stiffness, since its layers or chains are hardly coupled or since couplings cancel, and a lone layer or chain of such spins never quite orders. So the Monte Carlo's figure is only an estimate: the temperature at which the order spreads across the finite sample that was simulated, or across one of its layers. Whether and where the real crystal orders would depend on its anisotropy and on quantum fluctuations, which are left out.", "The response is on a k-mesh of 512 points, with a smearing of 0.1 eV.", "A metal's distant couplings converge slowly. In our test on 142 metals of up to 16 atoms, by the force theorem, a k-mesh 1.5 times as fine, with the couplings faded out by 36 Å, changed the mean-field temperature by a median 1%. It changed those stiffnesses and magnon speeds that we would give as values by a median 3%, and one in ten by over 14%, and it reversed the order's stability against small turns in 9 of the metals."]}, "run_times": {"this_property": ["r²SCAN single point (8 atoms, 100 k-points, spin-polarised, light settings): 13 s on 4 vCPUs (Intel Xeon).", "r²SCAN single point with exchange couplings (8 atoms, 512 k-points, spin-polarised): 10 min on 8 vCPUs (Intel Xeon).", "UppASD, classical Heisenberg Monte Carlo temperature scan with the model's ground state (2 spins and 670 couplings per cell, supercells of some thousands of spins): 6.3 min on 2 vCPUs (AMD EPYC).", "Together these used 95 vCPU-minutes."]}}